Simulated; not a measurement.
{"property": "adsorption energy", "adsorbate": "SiH2I2", "adsorbate_name": "diiodosilane", "adsorbate_formula": "H2I2Si", "surface": "bare bixbyite Y₂O₃(111)", "series": ["Adsorption of the disubstituted silanes, SiH2X2, on bare bixbyite Y₂O₃(111), changing the group X", "Adsorption of SiH2I2 on bare oxides, changing the oxide", "Adsorption of SiH2I2 on bixbyite Y₂O₃(111), changing how the surface is ended"], "definition": "The energy of the slab with one adsorbate, less those of the relaxed clean slab and the free adsorbate, so that a negative one means binding. It has no zero-point, thermal or spin–orbit term.", "method": "Plane-wave PAW DFT, with a dipole correction and Gaussian smearing of 0.01 eV, extrapolated to none. r²SCAN+rVV10 relaxed the slabs at a cutoff of 570 eV with the Γ point. rev-vdW-DF2, RPBE-D3, HSE06-D3 and ωB97M-V are self-consistent single points on those structures, at 510 eV (570 for ωB97M-V). D3 is the dftd3 library's, with zero damping for RPBE and Becke–Johnson damping for HSE06. The free adsorbate is in a box, at Γ. The DFT code's cutoffs are the middle of a smooth edge, and its single points have its search for lower electronic states. The slab's runs have no spin, and that with the adsorbate was tested for a magnetic state.", "slab": "The slab was cut from the bulk crystal, with 3 trilayers, of which the lowest is held. Its back is bare and relaxed. Its cell has 72 O and 48 Y, and one adsorbate on one side, which is 0.52 per nm².", "search": "The learned potential PET-MAD with D3 proposed poses from 80 starts and 48 further moves, and a second search proposed other sites for a product. DFT took a few steps in 19 trials, and went on to relax 12. The search was for the whole molecule, and didn't look for its reactions, whose products may lie much lower. Whichever whole structure was lowest was relaxed further, with a tolerance of 0.005 eV/Å, and 1 that then reacted was dropped, with any similar ones. Starts were put in contact, so a barrier may lie between the gas and a structure here.", "known_errors": "Against 25 measured energies of small molecules on bare MgO, TiO₂ and ZnO, r²SCAN+rVV10 passed our check. It missed them by 0.12 eV on average (20% of their mean), always binding too strongly, and changes between like cases by 0.08 eV (23%). The other methods' errors in the energies were 9% in rev-vdW-DF2, 17% in RPBE-D3, 24% in HSE06-D3 and 19% in ωB97M-V. None of those adsorbates had I or Si, so this case counts as unchecked. In 76 adsorptions of molecules on silicon and, less often, its oxide and nitride, mostly weak ones, the mean differences from our values corrected to CCSD(T) were 8% (0.05 eV) for r²SCAN+rVV10, 10% for rev-vdW-DF2, 12% for ωB97M-V, 15% for RPBE-D3 and 17% for HSE06-D3. In 70 random cases, two searches that were at least as thorough as this one differed by over 0.05 eV in five (by up to 1.2 eV, or about 50%), and in a sixth only one of them found a minimum with the molecule whole. So a lower structure is missed in a few per cent or more. In 25 cases, 1.3 to 2 times the area moved the energy by 0.02 eV on average (1%), and 0.19 at most. In 27 cases on nine crystalline faces, a slab half as thick again moved it by 0.01 eV on average (1%) and 0.08 at most, but on rutile TiO₂(110) the thickness moved it by up to 0.3 eV (12%).", "adsorption_energy_eV": {"r²SCAN+rVV10": -0.95, "rev-vdW-DF2": -0.82, "RPBE-D3": -0.8, "HSE06-D3": -1.25, "ωB97M-V": -1.03}, "agreement": "The 5 functionals agree on the sign. They span 0.45 eV, or 47% of r²SCAN+rVV10's value.", "lower_product_from_another_start": {"about": "So in r²SCAN+rVV10 the whole adsorbate is at best metastable. The barrier to this wasn't calculated and may be high, and other products may lie lower.", "binding": "It is split into H2ISi (bonded to the surface's O and Y) and I (bonded to the surface's Y). Within the adsorbate 1 I–Si bond opened.", "energy_from_the_same_zero_eV": {"r²SCAN+rVV10": -4.4, "rev-vdW-DF2": -3.93, "RPBE-D3": -3.69, "HSE06-D3": -4.72, "ωB97M-V": -4.65}}, "log10_of_the_desorption_rate_per_s": {"about": "Only an estimate, which takes the binding energy for the barrier. Its prefactor of 1e16 per second is assumed, and could be off by two or three powers of ten. Each 0.1 eV of error in the energy is about another, and r²SCAN+rVV10 mostly binds too strongly, so the true rate is probably higher, and may lie outside the range. A reaction may come first.", "150 °C": {"r²SCAN+rVV10": 5, "range_over_the_functionals": [1, 6]}, "300 °C": {"r²SCAN+rVV10": 8, "range_over_the_functionals": [5, 9]}}, "in_r²SCAN+rVV10": {"geometry": {"about": "A bond here is a distance within 0.4 Å of the sum of two covalent radii, or 0.3 Å with H.", "binding": "1 of its I is bonded to 2 Y of the surface; 1 of its I is bonded to 1 Y of the surface.", "bonds_to_the_surface": {"adsorbate I (which had bonds to 1 Si) to surface Y (which had bonds to 5 O)": {"ang": [3.47, 3.53, 3.67], "bond_index_ICOBI": [null, null, null]}}, "height_of_its_lowest_I_over_the_outermost_O_ang": 1.94, "its_most_changed_bonds_free_and_adsorbed_ang": {"I–Si": [[2.435, 2.467], [2.435, 2.462]], "Si–H": [[1.475, 1.472], [1.475, 1.474]]}, "largest_move_in_the_slab_but_for_H_ang": {"O": 0.05}, "shortest_distance_to_its_periodic_images_ang": 11.2}, "parts_of_the_energy_eV": {"straining_the_slab": 0.04, "straining_the_adsorbate": 0.03, "joining_the_two_in_those_shapes": -1.02}, "rVV10's_term_within_the_whole_eV": -0.4, "bader_charges_e": {"net_on_the_adsorbate's_atoms": 0.0, "at_its_closest_bonds_before_and_after": {"adsorbate I (which had bonds to 1 Si)": [-0.59, -0.59], "surface Y (which had bonds to 5 O)": [2.18, 2.18]}}, "dipole_of_the_free_adsorbate_debye": 0.78, "shift_of_the_vacuum_level_on_adsorption_eV": -0.37, "vibrations": {"about": "Harmonic and unscaled. The slab is fixed but for atoms bonded to the adsorbate (unless 6.5 or more times as heavy as their partner), so some modes are partly the slab's. The zero-point change is with all of it fixed. The adsorbed list has only modes with over 12% of their kinetic energy on the adsorbate, so it may lack the I–Y stretching against the surface, in which mostly the slab's lighter atom moves. Modes against the surface are rough, and those under 100 cm⁻¹ aren't listed.", "free_per_cm": [2261, 2242, 929, 792, 664, 497, 395, 326], "adsorbed_per_cm": [2288, 2247, 894, 739, 595, 480, 366, 315], "change_of_zero_point_energy_on_adsorption_eV": 0.0}, "other_relaxed_structures": [{"binding": "1 of its I is bonded to 1 Y of the surface.", "closest_bonds": ["adsorbate I (which had bonds to 1 Si) to surface Y (which had bonds to 5 O), 3.47 Å"], "energy_from_the_same_zero_eV": -0.94}], "structure": {"about": "In Å, from the slab's nearest atom, with z along the outward normal.", "cell_ang": [[14.966, 0.0, 0.0], [-7.483, 12.961, 0.0], [0.0, 0.0, 29.0]], "adsorbate": ["Si 2.25 -0.05 3.01", "H 1.40 -0.93 2.19", "H 2.16 -0.23 4.47", "I 1.70 2.30 2.53", "I 4.61 -0.43 2.38"], "nearest_atoms_of_the_slab": ["O 0.00 0.00 0.00", "O 2.05 -3.08 0.46", "Y 0.41 -2.07 -0.62", "Y 3.90 -2.31 -0.45", "Y 1.71 1.14 -0.81", "Y 5.86 1.33 -0.59", "O 2.38 -0.92 -1.36", "O 5.44 -0.82 -1.24", "O 5.86 -3.24 0.12", "O 0.03 2.68 -0.95"]}}, "orbital_levels_from_the_vacuum_eV": {"about": "A thin slab's edges differ from a thick crystal's, and may be those of either face. An empty level within 1.2 eV of the vacuum is left out.", "r²SCAN+rVV10": {"clean_slab_over_the_whole_zone": {"highest_filled": -5.7, "lowest_empty": -2.19}, "free_adsorbate": {"highest_filled": -6.93, "lowest_empty": -2.03}, "with_the_adsorbate_on_the_mesh": {"highest_filled": -5.34, "lowest_empty": -2.76, "shares_of_those_on_the_adsorbate": [0.0, 0.9]}}, "HSE06": {"clean_slab_over_the_whole_zone": {"highest_filled": -6.37, "lowest_empty": -1.99}, "free_adsorbate": {"highest_filled": -7.38, "lowest_empty": -1.9}, "with_the_adsorbate_on_the_mesh": {"highest_filled": -6.0, "lowest_empty": -2.53, "shares_of_those_on_the_adsorbate": [0.0, 0.9]}}}, "runs_below": "They are those on the slab with its adsorbate, and any that ran out of memory. The references' had like inputs, and are left out with their warnings. The first steps were stopped after six on purpose, which the DFT code can call a failure.", "run_times": ["search for poses with the learned potential PET-MAD-S 1.6.0 and D3 (125 atoms): 1,284 s on 16 vCPUs (AMD EPYC).", "r²SCAN+rVV10 first steps from several poses in the DFT code, 5 runs (125 atoms): 242 to 844 s each on 8 vCPUs (AMD EPYC, Intel Xeon).", "r²SCAN+rVV10 relaxation, 12 runs (125 atoms): 47 to 565 s each on 8 vCPUs (AMD EPYC, Intel Xeon).", "relaxations with a learned potential, and not DFT (125 atoms): 25 s on one shared H100.", "r²SCAN+rVV10 forces at displaced structures, for vibrations, in the DFT code, 2 runs (125 atoms): 2,041 to 2,045 s each on 8 vCPUs (AMD EPYC).", "r²SCAN+rVV10 single point, 5 runs (125 atoms): 141 to 318 s each on 16 vCPUs (AMD EPYC, Intel Xeon).", "rev-vdW-DF2 and RPBE single points, 2 runs (125 atoms): 155 to 168 s each on 8 vCPUs (Intel Xeon).", "HSE06 single point, 2 runs (125 atoms): 614 to 1,570 s each on 8 vCPUs (AMD EPYC, Intel Xeon).", "run in the DFT code that needed more memory, 2 runs: 330 to 474 s each on 8 vCPUs (Intel Xeon).", "ωB97M-V single point, 2 runs (125 atoms): 2,090 to 2,096 s each on 16 vCPUs (AMD EPYC, Intel Xeon)."]}